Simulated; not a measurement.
{"formula": "Ba2Sn2S5", "space_group": "C2/m", "property": "electric field gradients and quadrupole couplings", "method": {"name": "r²SCAN+rVV10", "program": "dft", "known_error": "These runs use's own PAW data, which differ from the ground state's."}, "notes": ["The gradients are for atoms at rest. Vzz is the tensor's principal value of largest size. A coupling is the size of eQVzz/h, for the isotope's tabulated quadrupole moment Q (Stone, IAEA, INDC(NDS)-0833, 2021). A site's number counts its element's sites in the structure's order.", "Spin–orbit coupling is left out, which can move the gradients at and beside Sn. In our tests it moved some heavy elements' by next to nothing, and Bi's in Bi₂Se₃ by over half."], "caution": "Some of these results are doubtful; see the notes after them.", "structure": {"cell": {"a": 14.063, "b": 5.562, "c": 7.125, "beta": 114.45}, "sites": [["Ba", "4i", 0.3924, 0, 0.6873], ["Sn", "4i", 0.1513, 0, 0.8757], ["S", "2a", 0, 0, 0], ["S", "4i", 0.1514, 0, 0.5348], ["S", "4i", 0.3473, 0, 0.1098]], "relaxed_in": "r²SCAN+rVV10", "starting_structure": "a calculated one from the Alexandria database"}, "values": {"sites": {"Ba": {"Vzz_1e21_V_per_m2": 7.26, "asymmetry": 0.71, "isotope": "137Ba", "quadrupole_coupling_size_MHz": 41.4, "highest_NQR_line_MHz": 22.4}, "Sn": {"Vzz_1e21_V_per_m2": -20.2, "asymmetry": 0.49}, "S1": {"Vzz_1e21_V_per_m2": 22.8, "asymmetry": 0.02, "Vzz_axis": "towards a neighbouring Sn", "isotope": "33S", "quadrupole_coupling_size_MHz": 38.2, "highest_NQR_line_MHz": 19.1}, "S2": {"Vzz_1e21_V_per_m2": 12.1, "asymmetry": 0.1, "Vzz_axis": "along c (towards a neighbouring Sn)", "isotope": "33S", "quadrupole_coupling_size_MHz": 20.3, "highest_NQR_line_MHz": 10.2}, "S3": {"Vzz_1e21_V_per_m2": -9.18, "asymmetry": 0.19, "Vzz_axis": "at 89° to its shortest bond (to Sn)", "isotope": "33S", "quadrupole_coupling_size_MHz": 15.4, "highest_NQR_line_MHz": 7.75}}}, "ground_state": {"method": "r²SCAN+rVV10", "program": "dft", "energy_above_hull_meV_per_atom": 115, "magnetic_order": "none"}, "notes_on_the_results": {"notes": ["By Löwdin's projections in the DFT code, S1's p orbital along the axis of Vzz holds 1.19 electrons, and the two across it 1.72 each on average; S2's p orbital along the axis of Vzz holds 1.36 electrons, and the two across it 1.69 each on average; S3's p orbital along the axis of Vzz holds 1.75 electrons, and the two across it 1.49 each on average. These counts move charge from anions to cations, so they compare only between sites with like neighbours, and to about 0.03 electron. In our tests such counts followed large changes of a gradient, but not always those of about 10%.", "At Ba and Sn, a coarser mesh of k-points may change the gradient by up to a quarter, or by 0.04 × 10²¹ V/m² where it is small.", "The remaining notes are on the crystal's structure and ground state.", "The ground state's bands, in r²SCAN+rVV10, touch or overlap only slightly, and that functional can close a real gap."]}, "run_times": {"this_property": ["r²SCAN+rVV10 single point with electric field gradients (9 atoms, 1,620 k-points): 2.5 min on 4 vCPUs (Intel Xeon).", "r²SCAN+rVV10 single point with electric field gradients on a coarser k-mesh as a check (9 atoms, 800 k-points): 41 s on 4 vCPUs (Intel Xeon).", "r²SCAN+rVV10 single point (9 atoms, 160 k-points): 25 s on 4 vCPUs (AMD EPYC).", "Together these used 15 vCPU-minutes."]}}